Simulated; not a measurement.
{"formula": "Li2MgPaTe4", "space_group": "P2/m", "property": "magnetic ordering temperature, exchange couplings and magnons", "method": {"name": "r²SCAN+rVV10 fit to collinear orders' energies, with a classical Monte Carlo", "program": "The DFT code and UppASD 6.0.2", "known_error": "Our tests had too few crystals with such spins to give its error."}, "notes": ["These values belong to the calculated collinear order, which may well not be the real one, and another order would have others.", "The couplings are from the energies of collinear orders, with the relaxed crystal held. 20 runs were made, in cells of up to 32 atoms. The k-meshes have 45 to 108 points.", "The Curie–Weiss temperature is much rougher than an ordering temperature, and can have the wrong sign where couplings compete.", "With the same couplings, quantum spins S would have mean-field and Curie–Weiss temperatures (S + 1)/S times as large as these classical ones.", "The remaining notes are on the crystal's structure and ground state.", "Few compounds of Pa have been made, so a missing competing phase is likelier than usual.", "A partly filled 5f shell has several states in r²SCAN, and a calculation can end in one that is up to 0.1 eV per atom above the lowest, with another gap and another ranking of the magnetic orders. In our tests, r²SCAN's volumes for metals with moments on uranium, plutonium or americium ran from 6% too small to 15% too large.", "The ground state's moments on protactinium are the spins alone, without the orbital moments that spin–orbit coupling brings. The real moments on protactinium, and their order, may be quite different, and in many such metals they vanish.", "The ground state's two gaps alone don't show whether spin–orbit coupling has inverted the bands.", "r²SCAN+rVV10 can choose the wrong magnetic order, or give one to a crystal that really has none."], "caution": "The crystal's structure or ground state is in some doubt; see the notes after the results.", "values": {"neel_temperature_K": null}, "structure": {"cell": {"a": 7.374, "b": 4.243, "c": 7.424, "beta": 108.93}, "sites": [["Li", "1a", 0, 0, 0], ["Li", "1e", 0.5, 0.5, 0], ["Mg", "1f", 0, 0.5, 0.5], ["Pa", "1g", 0.5, 0, 0.5], ["Te", "2m", 0.2401, 0, 0.7444], ["Te", "2n", 0.2426, 0.5, 0.2394]], "relaxed_in": "r²SCAN+rVV10", "starting_structure": "a calculated one from the Alexandria database"}, "ground_state": {"method": "r²SCAN+rVV10", "program": "dft", "energy_above_hull_meV_per_atom": 24, "magnetic_order": "antiferromagnetic", "kind_of_order_is_decided_in_this_method": false}, "notes_on_the_results": {"notes": ["Because of the f moments of Pa, none of the figures below is given as a value.", "They are fitted to E = −Σ J e·e over pairs of unit vectors, so a positive J favours parallel spins. There are 7 couplings, out to 8.6 Å, which take in those of longer bonds. Of the couplings, 5 are too small to tell from none, and taken as none. The fit misses the energies by 0.58 meV per spin, where those energies span 46 meV per spin. So large a misfit could hide weak couplings that matter, so the results are rough. The spins are Pa 1.0 μB, by the orders' net moments. In this method it is a metal, whose couplings can reach much further than these cells show, so the fit is rougher than an insulator's. Spin–orbit coupling is left out, and the functional describes the f moments of Pa badly, so what follows may be far from the truth.", "The chief couplings in meV, each with the first atom's number of such neighbours: Pa–Pa +22.4 (2 at 4.24 Å), +5.8 (2 at 8.49 Å).", "All of one atom's couplings add up to: Pa +56.3 meV.", "In the model this order is stable against every small turn, so no spiral, canting or other order lies lower.", "In a classical Monte Carlo (UppASD) it orders at 5.0 K, against 218 K in mean field. Its couplings of over a twentieth of the strongest join the spins only into chains. The Monte Carlo's figure then rests on what little holds the order together, and on the shape of the sample that was simulated, so it isn't given as a value. Whether and where the real crystal orders would also depend on quantum fluctuations and on the anisotropy, which is left out. The Curie–Weiss temperature is +218 K.", "Magnons, by UppASD's linear spin-wave theory without anisotropy: their band is 179 meV wide, and a softer mode lies below the long waves, so no speed is given for them. The higher magnons would be broadened by the electrons' spin flips. The model holds these small moments at a fixed size, so its magnons may be far off.", "The remaining notes are on the crystal's structure and ground state.", "The magnetic order is undecided, since the lowest states are too close to rank with confidence.", "In r²SCAN+rVV10, a gap as narrow as this crystal's is often half the real one, or less."]}, "run_times": {"this_property": ["r²SCAN+rVV10 single point, 20 runs (spin-polarised): from 16 s (16 atoms, 90 k-points) to 81 s (32 atoms, 45 k-points) on 16 vCPUs (Intel Xeon), summing to 10 min.", "UppASD, classical Heisenberg Monte Carlo temperature scan with the model's ground state and spin waves (2 spins and 4 couplings per cell, supercells of some thousands of spins): 20 s on 16 vCPUs (Intel Xeon).", "Together these used 2.7 vCPU-hours."]}}